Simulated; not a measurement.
{"material": "amorphous Cu₅₆Ca₃₂B₁₂", "nominal_atomic_percent": {"B": 12.0, "Ca": 32.0, "Cu": 56.0}, "how_its_cells_were_made": "The learned potential PET-MAD-S 1.6 cooled 6 melts of about 100 atoms (starting temperature 2600 to 2800 K) at 70 to 78 K/ps, with its pressure corrected to DFT's, to 45% of their starting temperature, and then to 300 K in a few ps. VASP, in r²SCAN at one k-point, without spin, then relaxed each glass's atoms and volume at 0 K. So fast a quench leaves more disorder than a real glass has, and the composition may really crystallise or unmix.", "cell": "Number 4 of 6. One cell's values scatter about the glass's.", "atoms_in_the_cell": {"B": 12, "Ca": 32, "Cu": 56}, "structure": {"method": "A learned potential's quench, relaxed in r²SCAN by VASP.", "cubic_cell_side_angstrom": 12.252, "positions_angstrom": {"B": [[6.2, 2.47, 0.18], [3.81, 10.09, 0.88], [10.81, 3.14, 9.28], [4.66, 4.47, 8.73], [0.64, 0.94, 6.58], [0.03, 2.43, 6.05], [2.6, 11.15, 0.52], [6.54, 2.28, 1.77], [2.73, 1.53, 3.19], [3.25, 3.56, 8.6], [11.45, 4.2, 10.35], [5.18, 3.14, 1.32]], "Ca": [[5.73, 11.87, 9.31], [3.34, 11.89, 6.82], [8.41, 0.86, 0.48], [11.99, 5.09, 7.63], [11.74, 6.82, 4.04], [11.64, 8.2, 0.39], [10.32, 0.1, 6.06], [4.99, 0.14, 0.27], [3.21, 11.13, 3.34], [3.18, 7.52, 3.29], [3.9, 3.6, 11.26], [7.65, 4.27, 8.69], [2.81, 6.36, 8.85], [9.93, 6.68, 10.08], [6.83, 1.79, 6.56], [12.23, 11.87, 2.32], [7.27, 4.89, 0.26], [9.03, 10.03, 2.28], [0.46, 11.55, 8.92], [3.03, 9.72, 10.28], [8.37, 6.85, 4.08], [2.03, 4.14, 4.79], [5.39, 6.35, 6.56], [11.16, 8.71, 7.13], [8.35, 9.79, 9.1], [5.99, 3.99, 3.91], [6.05, 9.43, 4.48], [12.23, 1.88, 11.63], [10.0, 3.68, 2.39], [1.27, 5.12, 1.09], [4.61, 7.46, 0.04], [9.28, 0.95, 9.37]], "Cu": [[9.06, 9.75, 5.24], [1.68, 9.07, 7.6], [6.43, 11.68, 2.61], [5.61, 9.62, 1.61], [5.61, 0.1, 4.77], [11.05, 3.96, 5.27], [3.87, 1.9, 5.02], [9.1, 2.4, 4.87], [2.03, 9.15, 0.92], [5.62, 8.52, 9.64], [9.95, 2.96, 7.27], [5.48, 9.39, 7.44], [0.67, 11.25, 5.91], [9.07, 6.52, 7.01], [6.89, 2.24, 10.6], [1.32, 9.16, 5.12], [9.46, 6.58, 1.21], [1.28, 3.56, 9.51], [4.85, 1.49, 2.85], [0.66, 9.11, 2.83], [10.49, 11.13, 11.83], [11.53, 1.98, 4.1], [7.67, 8.45, 6.64], [9.0, 9.1, 11.77], [5.91, 6.9, 2.58], [4.32, 3.49, 6.79], [9.56, 3.34, 10.96], [6.58, 9.79, 11.62], [1.85, 7.36, 11.55], [7.16, 11.02, 6.65], [7.27, 7.43, 11.0], [2.41, 0.88, 1.24], [2.43, 0.21, 11.12], [2.01, 2.51, 7.22], [2.89, 1.54, 9.28], [3.55, 8.86, 6.08], [0.53, 8.07, 9.58], [0.45, 5.73, 10.55], [5.21, 2.45, 8.9], [0.95, 2.44, 2.47], [12.0, 1.98, 8.12], [5.58, 5.98, 9.73], [1.89, 7.04, 6.05], [11.32, 9.89, 4.46], [11.0, 9.56, 10.19], [9.71, 0.68, 3.23], [7.45, 7.94, 1.12], [7.39, 7.17, 8.61], [3.24, 3.11, 1.96], [8.0, 11.78, 4.51], [10.84, 5.03, 12.19], [4.46, 5.11, 1.8], [7.46, 1.54, 3.33], [1.49, 1.16, 4.75], [0.67, 10.93, 11.87], [8.7, 4.51, 5.82]]}}, "density": {"method": "The volume that VASP's r²SCAN gave after the learned potential's quench.", "known_error": "Against 31 measured amorphous metals it was 3% high on average, and its root-mean-square error in a change was 9%.", "g_per_cm3": 4.49}, "resistivity": {"method": "Calculated by the Kubo–Greenwood formula, in r²SCAN without spin, by our plane-wave PAW DFT code, at 500 eV on a shifted 3×3×3 mesh. The formula's delta function is broadened to a half-width of 0.1 eV at 1/e of its height. The conductivity is averaged over the axes. The structure is VASP's relaxed one, with no thermal motion, so the temperature enters only by the Fermi function. Spin–orbit coupling, localisation beyond the cell, and a real sample's impurities, voids and surfaces are left out.", "known_error": "It narrowly missed our bar on 93 measured amorphous metals with under 40% of Mn, Fe and Co. It was about 10% low on average, and the root-mean-square error of the logarithm was 26% (32% among films), against 53% for one constant. By a split made afterwards, the 71 that are based on transition metals give 21% against 28%, with 83% of clearly different pairs in the right order, where our bar is 85%. All ten that measure over 300 µΩ cm came out at 0.4 to 0.7 of that. Only one of the 93 held nitrogen, and none was a boride or phosphide of an early transition metal.", "at_300_k_microohm_cm": 160.0, "at_other_broadenings_microohm_cm": {"0.05 eV": 173.0, "0.2 eV": 159.0, "0.4 eV": 166.0}, "notes_on_the_results": {"cautions": ["Among the checked alloys that were calculated at 100 to 200 µΩ cm, one constant did as well as this method (22%), so a small difference from another such alloy may not be real."]}}, "density_of_states": {"method": "Our sums over the same levels, in r²SCAN without spin, by our plane-wave PAW DFT code, each broadened by exp(−x²/s²) with s = 0.15 eV, and counting both spins.", "known_error": "It wasn't checked against measurements. A measured Sommerfeld coefficient is larger than the bare one, by the electrons' coupling to vibrations and spins.", "at_the_fermi_level_per_ev_and_atom": 0.42}, "run_times": ["r²SCAN ground state and Kubo–Greenwood sums in our DFT code (100 atoms): 349 s on 16 vCPUs (AMD EPYC)."]}